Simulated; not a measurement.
{"formula": "La4Ni2Ag3", "space_group": "P2/m", "property": "electric field gradients and quadrupole couplings", "method": {"name": "r²SCAN", "program": "our DFT code", "known_error": "In our tests on 74 crystals, 83 quadrupole couplings of various elements lay typically 10% from the measured ones, and within 25% four times in five, though small ones can be far off."}, "notes": ["The gradients are for atoms at rest. Vzz is the tensor's principal value of largest size. A coupling is the size of eQVzz/h, for the isotope's tabulated quadrupole moment Q (Stone, IAEA, INDC(NDS)-0833, 2021). A site's number counts its element's sites in the structure's order.", "The gradient at Ni is less sure than the known error says. In our repeats of gradients over 0.3 × 10²¹ V/m² that passed our other checks, our DFT code's and VASP's sizes differed by over a quarter at 17 of 48 sites of Ni and 12 of 44 of Ir, against 4% of all others."], "caution": "Some of these results are doubtful; see the notes after them.", "values": {"sites": {"La1": {"Vzz_1e21_V_per_m2": 5.91, "asymmetry": 0.6, "Vzz_axis": "at 52° to its shortest bond (to Ni)", "isotope": "139La", "quadrupole_coupling_size_MHz": 29.5, "highest_NQR_line_MHz": 6.07}, "La2": {"Vzz_1e21_V_per_m2": -4.8, "asymmetry": 0.68, "Vzz_axis": "at 69° to its shortest bond (to Ni)", "isotope": "139La", "quadrupole_coupling_size_MHz": 23.9, "highest_NQR_line_MHz": 4.88}, "Ni": {"Vzz_1e21_V_per_m2": 5.42, "asymmetry": 0.4, "isotope": "61Ni", "quadrupole_coupling_size_MHz": 21.2, "highest_NQR_line_MHz": 10.9}, "Ag1": {"Vzz_1e21_V_per_m2": -11.5, "asymmetry": 0.39}, "Ag2": {"Vzz_1e21_V_per_m2": 4.47, "asymmetry": 0.62}}}, "structure": {"cell": {"a": 7.474, "b": 3.781, "c": 8.117, "beta": 107.25}, "sites": [["La", "2m", 0.0808, 0, 0.7191], ["La", "2m", 0.3982, 0, 0.1984], ["Ni", "2n", 0.338, 0.5, 0.8978], ["Ag", "1b", 0, 0.5, 0], ["Ag", "2n", 0.3015, 0.5, 0.5116]], "relaxed_in": "r²SCAN", "starting_structure": "a guess, made by putting other elements into another crystal's structure, and relaxing or resizing it with learned potentials"}, "ground_state": {"method": "r²SCAN", "program": "our DFT code", "energy_above_hull_meV_per_atom": 0, "magnetic_order": "none"}, "notes_on_the_results": {"notes": ["At Ni, Ag1 and Ag2, a coarser mesh of k-points may change the gradient by up to a quarter, or by 0.04 × 10²¹ V/m² where it is small."]}, "run_times": {"this_property": ["Our DFT code, r²SCAN single point with electric field gradients, 2 runs (9 atoms): 27 s (882 k-points) and 53 s (1,820 k-points) on 16 vCPUs (AMD EPYC)."]}}